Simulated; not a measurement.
{"formula": "BaCaTe2", "space_group": "R-3m", "property": "orbital make-up of the electronic states", "method": {"name": "r²SCAN+rVV10, with Löwdin's projections of the states", "program": "our DFT code", "known_error": "In our tests on 61 crystals, our DFT code and VASP agreed within 0.05 eV on a centre and 1 point on a share nine times in ten, but another choice of orbitals often changes a share by 10 to 60% of itself, and typically moves a centre by 0.1 eV, or by 0.3 for an early metal's d and 0.7 for a metal's p."}, "notes": ["Our DFT code projects the states on free atoms' orbitals, made orthogonal by Löwdin's method, and our own script averages over energy, so counts and shares are approximate.", "A shell's centre is the mean energy of the middle 80% of its filled states, over all its element's atoms, and its marks are the means around their 10% and 90% points. Its count includes its share of the bonds, so a formally empty shell has one too.", "Energies are from the valence-band top, and states are counted down to −17 eV. A shell may have gaps between its marks, so its centre is a mean and needn't be a level. Weight in a distant band can pull a mark far out, and the centre too.", "The shares of the highest filled and the lowest empty state are means over any states that are degenerate with them. Those within 0.3 eV can differ, since a flatter band nearby can outweigh that state.", "The rest of the states lies in shells that aren't named, such as most elements' outer s, or in no orbital, as between the atoms. Most metals' empty p shells aren't projected on, so their neighbours' counts and shares take in part of that weight.", "The empty d shells of Ba and Ca are projected on for the shares, and not for the counts.", "The d shells of Ba and Ca are wide enough to take in part of the neighbours' states, so their weight in the filled states can be too high.", "These states are calculated without spin–orbit coupling, which would split Ba 5p and Te 5p.", "The remaining notes are on the crystal's structure and ground state.", "The gap in r²SCAN+rVV10 is typically 20 to 30% too narrow, by our tests.", "With spin–orbit coupling a gap in r²SCAN+rVV10 is usually too narrow, so it needn't be nearer the real one than the gap without."], "structure": {"cell": {"a": 4.718, "c": 23.214}, "sites": [["Ba", "3a", 0, 0, 0], ["Ca", "3b", 0, 0, 0.5], ["Te", "6c", 0, 0, 0.2415]], "relaxed_in": "r²SCAN+rVV10", "starting_structure": "a calculated one from the Alexandria database"}, "values": {"filled_shells": {"Ba 5p": {"electrons_per_atom": 6.0, "centre_eV": -12.77, "lower_mark_eV": -13.0, "upper_mark_eV": -12.2}, "Te 5s": {"electrons_per_atom": 1.8, "centre_eV": -9.7, "lower_mark_eV": -10.3, "upper_mark_eV": -9.5}, "Te 5p": {"electrons_per_atom": 5.4, "centre_eV": -1.34, "lower_mark_eV": -2.3, "upper_mark_eV": -0.6}}, "shares_within_0.3_eV_of_the_valence_band_top_percent": {"Te 5p": 92, "Ba 5d": 3, "Ca 3d": 2, "the rest": 2}, "shares_within_0.3_eV_of_the_conduction_band_bottom_percent": {"Ba 5d": 62, "Ca 3d": 31, "Te 5p": 3, "the rest": 5}, "shares_of_the_highest_filled_state_percent": {"Te 5p": 97, "the rest": 2}, "shares_of_the_lowest_empty_state_percent": {"Ba 5d": 64, "Ca 3d": 31, "Te 5p": 1, "the rest": 4}}, "ground_state": {"method": "r²SCAN+rVV10", "program": "our DFT code", "energy_above_hull_meV_per_atom": 25, "magnetic_order": "none"}, "notes_on_the_results": {"notes": ["The highest energy at which Ba 5p holds most of the states is −12.59 eV, and the next band begins 2.25 eV above that."]}, "run_times": {"this_property": ["Our DFT code, r²SCAN+rVV10 single point with density of states, 2 runs (4 atoms, 6×6×6 k-mesh, 14×14×14 k-mesh for the density of states): 11 s each on 16 vCPUs (AMD EPYC).", "Of these, the runs added for the analysis of the shells (methods run: r²SCAN+rVV10) used 2.9 vCPU-minutes.", "Of these, the runs added for the analysis of the band edges (methods run: r²SCAN+rVV10) used 2.9 vCPU-minutes.", "A calculation may also rest on runs that weren't added for it."]}}